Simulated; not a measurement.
{"formula": "Au4SnSb3", "space_group": "Pm-3m", "property": "surface energy and work function", "of": {"face": "(1 1 0)", "termination": "half a plane of Au2Sb2, with Au2SnSb at 2.02 Å beneath it as cut"}, "method": {"name": "r²SCAN on a slab", "program": "dft", "known_error": "In our r²SCAN tests, work functions were 0.2 eV too low on average and up to 0.7 (37 faces of 16 crystals), and five elements' mean surface energies within 21% of measurement; compounds' are untested."}, "notes": ["The surface stress is rough: in our test on one face of a metal, it went from 0.8 to 1.9 N/m with the mesh and the thickness.", "The cut leaves half of one plane on each side, and a face that ends in a whole plane can have very different values.", "The cut breaks 13.1 Au–Sb (2.85 Å) and 4.4 Au–Sn (2.85 Å) bonds per nm², for the two new faces together.", "The slab is bare and stoichiometric. A learned potential (PET-OMat) chose its cut and starting positions, from which r²SCAN relaxed it. A reconstruction may have been missed, and no other thickness was tried.", "The values leave out spin–orbit coupling."], "caution": "Some of these results are doubtful; see the notes after them.", "structure": {"cell": {"a": 5.699}, "sites": [["Au", "1a", 0, 0, 0], ["Au", "3c", 0, 0.5, 0.5], ["Sn", "1b", 0.5, 0.5, 0.5], ["Sb", "3d", 0.5, 0, 0]], "relaxed_in": "r²SCAN", "starting_structure": "a calculated one from the Alexandria database", "slab": {"atoms": 24, "thickness_A": 12.1, "surface_cell": {"a": 5.7, "b": 8.06, "gamma": 90.0}}}, "values": {"surface_energy_J_per_m2": 0.56, "work_function_eV": 4.61, "tensile_surface_stress_averaged_over_directions_N_per_m": 1.1, "outer_atoms_move_out_from_slab_middle_A": {"Au": -0.01, "Sb": -0.13}}, "ground_state": {"method": "r²SCAN", "program": "dft", "energy_above_hull_meV_per_atom": 25, "magnetic_order": "none"}, "notes_on_the_results": {"notes": ["The final run, on a finer mesh than the relaxation's, leaves forces of up to 0.09 eV/Å, so the moves are rough."]}, "run_times": {"this_property": ["The learned potential PET-OMat, first guess at the structure, which DFT may not use (8 atoms): 9 s on 4 vCPUs (AMD EPYC).", "The learned potential PET-OMat, screening and relaxations of candidate slabs, 3 runs (at most 112 atoms): from 29 s (1 face) to 2.8 min (7 faces) on 16 vCPUs, summing to 3.8 min.", "r²SCAN relaxation in a fixed cell, 4 runs (cell with vacuum): from 23 s (32 atoms, 25 k-points, 4 steps) to 1.9 min (24 atoms, 35 k-points, 6 steps) on 16 vCPUs, summing to 4.0 min.", "r²SCAN single point, 4 runs (cell with vacuum): from 22 s (24 atoms, 100 k-points) to 2.0 min (32 atoms, 49 k-points) on 16 vCPUs, summing to 4.3 min.", "r²SCAN single point, 3 runs (8 atoms): from 34 s (1,200 k-points) to 1.8 min (1,190 k-points) on 4 vCPUs, summing to 3.2 min.", "Together these used 3.5 vCPU-hours.", "These runs were for 4 cuts of its faces together."]}}